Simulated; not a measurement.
{"step": "Ru(CO)5* → Ru(CO)4* + CO*", "face": "CsCl-type RuSi(110)", "about": "Part of a network of reactions for the thermal atomic layer deposition of RuSi on itself. The slab was cut from the crystal at rev-vdW-DF2's lattice (a = 2.931 Å), and is 6.3 Å thick, with its lowest 50% of atoms held and Ru and Si outermost. In rev-vdW-DF2 it had the lowest surface energy of 8 endings of 5 low-index faces that aren't polar, each in its smallest cell, at chemical potentials midway between those of the film's equilibria with its two neighbouring solids. In rev-vdW-DF2's tests of this slab with Cl, CO and an adatom, a finer k-mesh than the energies' moved an energy of adsorption by up to 0.03 eV (1.5%), a wider cell (where the site was the same) by 0.02 eV (1.1%), and more held layers by 0.04 eV (2.2%), where the percentages are of those energies' mean size. The film is taken to be this form of the crystal, though it may grow in another, or be amorphous.", "method": "Plane-wave PAW DFT in our DFT code. rev-vdW-DF2 made the structures and vibrations, from starts that learned potentials proposed, and r²SCAN+rVV10, optB88-vdW and RPBE are single points on those structures. optB88-vdW is close kin to rev-vdW-DF2, so their agreement shows little, and RPBE has no dispersion, so it binds large fragments too weakly. A star marks what is adsorbed. Each fragment is alone in its cell on a clean face, where a film that grows is crowded and rough. Energies are electronic, with no zero-point energy unless they say so. The slab is Ru56Si56, with its lowest 56 atoms held, in a cell of 1.70 nm² by 25 Å, with a dipole correction. Its k-mesh is 2×2 shifted for structures and 3×3 for energies, which are extrapolated from a Gaussian smearing of 0.2 eV. Each energy had a search for lower electronic states. rev-vdW-DF2's also tested for a magnet, and the other methods have spin only where it found one. Wavenumbers are with the slab held still, so by the reduced mass the stretch of a bond to one of its atoms is too low, by up to about half where that atom is much the lighter. Reactants and products are each at their lowest found, and apart, from runs that aren't among those timed here. For a metal complex that any cycle doses, a whole silane, H2, O2, O3 and N2O, that is only among the forms in which it lands from the gas. Free molecules and solids were relaxed in rev-vdW-DF2 too, in cells and meshes of their own, and each method has one cutoff for them and the slab. Atoms count as bonded within 1.22 times the sum of their covalent radii plus 0.1 Å, and hollows of different stacking aren't told apart.", "search": "The learned potential PET-MAD began 18 scans and 40 guesses with the bonds half made, and refined the lowest, which it also tried at 24 other places. Another learned potential climbed from 32 copies of the lowest tops. DFT tried 4 of the lowest paths, and a lower one may exist. Moves between sites and conformers are taken to be faster than the step. One calculator jumped between all these structures, which is the likely cause of any warning on its trajectory's energy.", "known_errors": ["Against 15 barriers of small molecules on Ru, Rh, Ir and NiAl, derived from measurements (three are those of functionals that match molecular beams, one of them RPBE), the mean absolute error was 0.41 eV (46% of the mean size) in rev-vdW-DF2, 0.50 (55%) in r²SCAN+rVV10, 0.35 (39%) in optB88-vdW and 0.16 (18%) in RPBE. On average rev-vdW-DF2 put the 7 from the gas 0.56 eV (77%) too low, the 5 splittings on the surface 0.29 eV (31%) too low and the 3 recombinations 0.28 eV (22%) too high. In rev-vdW-DF2, 29 differences between them of over 0.2 eV (0.87 on average) were 58% off, and 86% had the right sign. So rev-vdW-DF2 missed our pass mark (0.2 eV and 25%, with differences under 50% off and 85% right in sign). RPBE met it. Trends between faces are barely tested. No measured case had a halogen, a precursor or a large ligand, or was on Mo or a silicide.", "In all 26 whole reactions that were checked against tabulated enthalpies (of metal halides, carbonyls and RuO₄), all four methods put the way from the gaseous precursor to the film too far uphill, by a mean 1.6 to 1.9 eV a molecule (47% to 57% of the mean size). Their spread doesn't show this error, and how it's shared among the steps is unknown.", "A random 162 steps were searched again on PET-MAD alone, about three times as hard and from another seed. In rev-vdW-DF2 its top was over 0.1 eV lower (about 14% of a typical barrier) in 24, and that much higher in 11. Only 10 of the lower ones were converged saddles that lead to the products, and those were at most 0.5 eV lower.", "As a test of the program alone, VASP made r²SCAN+rVV10 single points on the same structures for 1099 steps of smaller fragments without spin. Its barriers differed from our DFT code's by a mean 0.004 eV (0.6% of their mean size), and by at most 0.03."], "outcome": "The top is a saddle that was converged on DFT's forces, with a negative curvature along its mode. DFT relaxations from its two sides gave the structures before and after it. Those could stop at 0.05 eV/Å, so either may be a shelf and no true minimum.", "top_above_the_reactants_eV": {"rev-vdW-DF2": 0.22, "r²SCAN+rVV10": 0.21, "optB88-vdW": 0.24, "RPBE": 0.26, "range": "0.05 eV, 22% of their mean size (0.03 eV without RPBE)"}, "top_above_the_free_molecule_eV": {"rev-vdW-DF2": -1.82, "r²SCAN+rVV10": -2.0, "optB88-vdW": -1.78, "RPBE": -0.18, "range": "1.82 eV, 126% of their mean size (0.22 eV without RPBE)", "signs": "agree"}, "reaction_energy_eV": {"rev-vdW-DF2": -1.64, "r²SCAN+rVV10": -1.78, "optB88-vdW": -1.57, "RPBE": -1.65, "range": "0.21 eV, 13% of their mean size (0.21 eV without RPBE)", "signs": "agree"}, "rates": {"about": "By transition-state theory, at kT/h over the highest in free energy of the top and the two sides, with no tunnelling, diffusion or count of equivalent paths. Where two fragments meet, a constant is per site, and is to be multiplied by both coverages. The adsorbate's atoms vibrate harmonically on a rigid slab, with imaginary modes and those under 50 cm⁻¹ raised to that, which understates the entropy of what is loosely bound.", "°C": [200, 300, 400], "forward": {"rev-vdW-DF2_zero_point_change_to_the_top_eV": 0.0, "rev-vdW-DF2_prefactor_over_the_top_at_300_°C_per_s": "2.0e+12", "log10_rate_constant_per_s": {"rev-vdW-DF2": [10.0, 10.4, 10.7], "r²SCAN+rVV10": [10.1, 10.5, 10.8], "optB88-vdW": [9.8, 10.3, 10.6], "RPBE": [9.6, 10.1, 10.4], "range": [0.5, 0.4, 0.4], "range_without_RPBE": [0.3, 0.2, 0.2]}}, "backward": {"rev-vdW-DF2_zero_point_change_to_the_top_eV": 0.0, "rev-vdW-DF2_prefactor_over_the_top_at_300_°C_per_s": "1.2e+12", "log10_rate_constant_per_s": {"rev-vdW-DF2": [-7.6, -4.2, -1.8], "r²SCAN+rVV10": [-9.1, -5.4, -2.8], "optB88-vdW": [-7.1, -3.8, -1.4], "RPBE": [-8.3, -4.7, -2.2], "range": [2.0, 1.6, 1.4], "range_without_RPBE": [2.0, 1.6, 1.4]}}, "from_the_gas": {"about": "Of an ideal gas that is trapped at every collision, and then either leaves or takes this step, on 15 sites a nm².", "collisions_per_site_and_s_at_10_Pa": [5200.0, 4700.0, 4400.0], "log10_chance_per_collision": {"rev-vdW-DF2": [0.0, 0.0, 0.0], "r²SCAN+rVV10": [0.0, 0.0, 0.0], "optB88-vdW": [0.0, 0.0, 0.0], "RPBE": [-4.5, -4.7, -4.8], "range": [4.5, 4.7, 4.8], "range_without_RPBE": [0.0, 0.0, 0.0]}}}, "in_rev-vdW-DF2": {"apart": {"Ru(CO)5*": "Ru to 2 Ru; C to 1 Ru (×2)", "Ru(CO)4*": "Ru to 2 Ru and 2 Si; C to 1 Ru (×2)", "CO*": "C to 1 Ru"}, "along_the_path": {"before": {"eV_against_the_top_on_the_structures_mesh": -0.22, "parting_Ru1–C8_Å": 2.15, "bonded": "Ru to 2 Ru; C to 1 Ru (×2)"}, "top": {"eV_against_the_top_on_the_structures_mesh": 0.0, "parting_Ru1–C8_Å": 2.48, "bonded": "Ru to 2 Ru and 1 Si; C to 1 Ru (×2)"}, "after": {"eV_against_the_top_on_the_structures_mesh": -1.38, "parting_Ru1–C8_Å": 3.54, "bonded": "Ru to 2 Ru and 1 Si; C to 1 Ru (×4)"}}, "at_the_top": {"bonds_to_the_slab_Å": {"Ru1–Si(s)": [2.79], "Ru1–Ru(s)": [2.85, 2.96], "C8–Ru(s)": [1.93], "C10–Ru(s)": [2.01]}, "own_bonds_Å": {"Ru1–C2": 1.96, "C2–O3": 1.15, "Ru1–C4": 1.93, "C4–O5": 1.16, "Ru1–C6": 1.89, "C6–O7": 1.15, "Ru1–C8": 2.48, "C8–O9": 1.17, "Ru1–C10": 2.17, "C10–O11": 1.18}, "bader_charge_e": -0.52, "bader_charges_e": {"Ru1": 0.63, "C2": 0.95, "O3": -1.09, "C4": 0.89, "O5": -1.11, "C6": 0.97, "O7": -1.08, "C8": 0.8, "O9": -1.11, "C10": 0.75, "O11": -1.11}, "work_function_eV": {"clean": 5.13, "with_it": 5.33}, "d_band_centre_of_the_bonded_atoms_when_clean_eV": -1.32, "largest_move_of_a_slab_atom_Å": 0.25, "wavenumbers_cm-1": "43i 47 49 53 67 73 91 92 102 108 127 160 198 301 331 354 360 387 391 397 416 438 442 459 491 541 555 581 1772 1853 1955 1994 2045", "structure_Å": "Ru1 0.00 0.00 2.45; C2 -0.99 1.54 3.14; O3 -1.45 2.46 3.66; C4 1.61 -1.03 2.72; O5 2.54 -1.58 3.12; C6 -0.44 -0.82 4.10; O7 -0.69 -1.31 5.11; C8 -2.33 -0.67 1.90; O9 -3.06 -0.94 2.76; C10 1.35 1.62 1.94; O11 2.09 2.27 2.59; Si(s) 0.70 -1.30 0.09; Ru(s) -1.72 -0.43 0.08; Ru(s) 0.68 1.38 0.06"}}, "notes": ["Ru(CO)5* is taken as it lands from the gas, with no full bond from its Ru to the slab. A form with one may be much lower, and may be the one in which it lands on another face.", "Whatever has over nine atoms other than H is in a wider cell than the rest. Each energy is taken against its own cell's clean slab.", "Past the top further bonds part, to give Ru(CO)3* + 2 CO*, so the path doesn't end at the equation's products, and any backward rate follows only from detailed balance."], "doubts": ["Some of these results are doubtful; see the notes after them."], "notes_on_the_results": {"doubts": ["On PET-MAD the molecule broke as it landed in 41 of 112 tries, so it probably also has a faster way to split than this one."]}, "run_times": ["a search for a fragment's poses with the learned potential PET-MAD (123 atoms): 2,832 s on 16 vCPUs (AMD EPYC).", "a search for a step's saddles with the learned potential PET-MAD (123 atoms): 3,455 s on 16 vCPUs (AMD EPYC).", "rev-vdW-DF2 search for a saddle and its ends in our DFT code, with the learned potential PET-MAD choosing the steps, 2 runs (123 atoms): 1,701 to 2,574 s each on 16 vCPUs (AMD EPYC).", "rev-vdW-DF2 relaxation of a slab in our DFT code (112 atoms): 51 s on 16 vCPUs (AMD EPYC).", "rev-vdW-DF2 single point on a slab in our DFT code, with a search for lower electronic states, 3 runs (112 to 123 atoms): 32 to 544 s each on 16 vCPUs (AMD EPYC).", "r²SCAN+rVV10 single point on a slab in our DFT code, with a search for lower electronic states, 2 runs (112 to 123 atoms): 232 to 332 s each on 16 vCPUs (AMD EPYC).", "optB88-vdW single point on a slab in our DFT code, with a search for lower electronic states, 2 runs (112 to 123 atoms): 64 to 114 s each on 16 vCPUs (AMD EPYC).", "RPBE single point on a slab in our DFT code, with a search for lower electronic states, 2 runs (112 to 123 atoms): 51 to 169 s each on 16 vCPUs (AMD EPYC, Intel Xeon).", "searches for saddles and their ends with a learned potential, and not DFT (123 atoms): 38 s on one shared H100.", "rev-vdW-DF2 force constants of an adsorbate by finite differences in our DFT code, 2 runs (123 atoms): 1,032 to 1,467 s each on 16 vCPUs (AMD EPYC)."]}